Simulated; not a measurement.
{"formula": "Ti2CS", "space_group": "P6_3/mmc", "property": "relaxed structure and ground state", "method": {"name": "vdW-DF2", "program": "VASP 6.6.1", "in_general": "The crystal is relaxed with density functional theory in VASP, a plane-wave PAW code, using vdW-DF2, a nonlocal van der Waals functional, with spin. DFT starts from a learned potential's guess (PET-MAD or PET-OMat) where that lies near the starting structure, and from the starting structure too where the guess goes far. A few collinear magnetic orders are tried wherever a moment survives, and the relaxation keeps the starting symmetry unless such an order lowers it. All this is at 0 K, for perfectly ordered crystals, without zero-point energy, spin–orbit coupling or a Hubbard U. VASP gives the energies, forces and stresses, and our own optimiser moves the atoms and the cell, with the stress corrected for the finite cutoff."}, "values": {"volume_Å3_per_atom": 13.37, "density_g_per_cm3": 4.34, "formation_energy_eV_per_atom": -1.192, "band_gap_eV": 0.0, "magnetic_order": "none"}, "structure": {"cell": {"a": 3.282, "c": 11.465}, "sites": [["Ti", "4f", "1/3", "2/3", 0.5976], ["C", "2a", 0, 0, 0], ["S", "2c", "1/3", "2/3", 0.25]], "relaxed_in": "vdW-DF2", "starting_structure": "a measured one from the Crystallography Open Database", "before_relaxation": {"space_group": "P6_3/mmc", "cell": {"a": 3.21, "c": 11.2}, "sites": [["Ti", "4f", "1/3", "2/3", 0.599], ["C", "2a", 0, 0, 0], ["S", "2c", "1/3", "2/3", 0.25]]}}, "measured": ["Measured at an unlisted temperature: a = 3.210 Å and c = 11.200 Å (Wyckoff, Crystal Structures, volume 1, 1963; COD 9008971). The relaxed volume is 7.0% larger. In the measured cell, the relaxed fractional coordinates put every atom within 0.02 Å of its measured place."], "notes_on_the_results": {"notes": ["Relaxed Ti₂CS: space group P6_3/mmc, 8 atoms in the primitive cell, 13.37 Å³ per atom, 4.34 g/cm³", "Neighbours: Ti has 3 C at 2.20 Å, 3 S at 2.58 Å and 10 Ti (3 at 2.93, 6 at 3.28 and 1 at 3.49 Å) [TiC₃S₃ octahedron, angles 79 to 96°]. C has 6 Ti at 2.20 Å. S has 6 Ti at 2.58 Å.", "Formation energy: −1.192 eV per atom, from hcp Ti (space group P6_3/mmc), graphite (space group P6_3/mmc) and orthorhombic S₈ (space group Fddd).", "Magnetism: no moments. No lower state came from starting with parallel spins.", "Band gap (vdW-DF2): none, so it is a metal. The density of states at the Fermi level, averaged over about 0.1 eV, is 0.31 per eV per atom."]}, "run_times": {"this_calculation": ["VASP, vdW-DF2 single point, 4 runs (8 atoms): from 32 s (300 k-points, light settings) to 81 s (576 k-points) on 16 vCPUs (AMD EPYC), summing to 3.7 min.", "The learned potential PET-OMat, finite-difference Hessian to precondition DFT's relaxation (8 atoms): 10 s on 4 vCPUs (AMD EPYC).", "VASP, vdW-DF2 relaxation (8 atoms, 243 k-points, 4 steps): 3.9 min on 16 vCPUs (AMD EPYC).", "VASP, vdW-DF2 single point with band energies (8 atoms, 576 k-points, bands at 108 k-points): 72 s on 16 vCPUs (AMD EPYC).", "Together these used 2.3 vCPU-hours."]}}